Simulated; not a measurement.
{"conductor": "Mo (bcc)", "grain_boundary": "asymmetric 52.2° boundary (3 -4 0)/(2 -11 10) (Σ75)", "guest": "C", "series": ["C at the asymmetric 52.2° boundary (3 -4 0)/(2 -11 10) (Σ75) of Mo (bcc)", "1.34 guests per nm² at the asymmetric 52.2° boundary (3 -4 0)/(2 -11 10) (Σ75) of Mo (bcc)"], "method_of_the_energies": "Plane-wave PAW DFT in our DFT code, at 0 K, without vibrations or spin–orbit coupling. The periodic cell has 298 atoms, and two boundaries about 16 Å apart, which an inversion makes alike. r²SCAN relaxed its atoms (to 0.015 eV/Å, on a coarser mesh, and without the program's test for saddles) and its third vector. The energies are single points on a mesh of 14 k-points in the whole zone, in a single layer along the normal, with a Gaussian smearing of 0.15 eV extrapolated to none, and with the search for lower electronic states on. Those in PBEsol and RPBE are on r²SCAN's structures, scaled evenly to each method's own bulk volume. The plane waves fade out smoothly around 540 eV in r²SCAN, 510 eV in PBEsol and 510 eV in RPBE. The segregation energy is the mean cost of moving a guest to the boundary from the perfect crystal, so a negative one favours the boundary. In the perfect crystal the guest has the lowest of 2 forms that r²SCAN relaxed, in holes that a learned potential proposed or in an atom's place. That cell is fixed, and has 144 sites and 64 k-points. Any of the host's atoms that are gained or lost count at the bulk's energy. The clean boundary has the same cutoffs and k-points.", "method_of_the_resistance": "Landauer transmission at zero bias between two semi-infinite perfect crystals, from plane-wave PAW DFT in our DFT code, in r²SCAN, PBEsol and LAK (the meta-GGA of Lebeda, Aschebrock and Kümmel), all on one structure. The junction's potential comes from a slab of 438 atoms, with about 15 Å or more of each crystal, k-points that span 38 Å or more, a Gaussian smearing of 0.1 eV and no search for lower electronic states. Each crystal's potential comes from a bulk run of its own. The plane waves fade out smoothly around 540 eV in r²SCAN, 510 eV in PBEsol and 570 eV in LAK. The conductance per area, G, is averaged over the electrons' energies at 300 K, with the atoms at rest, and is summed over 32 inequivalent k-points in r²SCAN, on a fixed mesh of 10×6. With G₁ and G₂ the perfect crystals' ballistic conductances, the specific resistance is 1/G − (1/G₁ + 1/G₂)/2, a formula that takes the arriving electrons' directions to be randomised. 1 fΩ m² is 10⁻¹⁵ Ω m². The junction is one boundary of the periodic cell, cut midway to the next on each side, and not relaxed again. The program's second, refined self-consistent run was left out.", "structure_found_by": "The clean boundary is the lowest that r²SCAN relaxed after a search on learned potentials. Each of its repeats was given 2 guests. 2 independent searches, and one more from their best, made 3,512 trials on the learned NEP89 and PET-MAD-XS, many with annealing, that varied the guests' places and the host's atoms. The learned PET-MAD ranked the best, and another learned potential annealed the lowest again. r²SCAN relaxed 8 candidates, and this is the lowest that ended soundly, as the relaxation's mesh ranked them. No larger repeat was tried, and the search kept the boundary to a layer about 10 Å thick. The host could rebuild, so the added resistance includes any change of the host's own form, and the segregation energy any gain that the clean boundary's search had missed.", "tests": "For three lone O and C atoms at such boundaries in Ru and Cu, finer meshes at the boundary changed the segregation energy by at most 0.025 eV (2.5%). A finer sum over k-points, with 15 Å of each crystal in place of 11, changed the added resistance by at most 3% of itself. Thicker grains weren't tested with a guest. Without one, grains about 1.7 times as thick changed the resistance by 7% in MoSi2, by 4% in Cu and by under 2% in seven other conductors. On 15 ordered grain boundaries in 11 conductors, 25 Å of each crystal in the slab changed the resistance by at most 0.5%. As a second code, SIESTA with TBtrans repeated 21 of our smaller general boundaries and faults in PBEsol, on the same structures and by the same formula. Of those, 9 had guests, and all were drawn at random. Our DFT code's whole resistance differed from SIESTA's by a median 0.9%, and by at most 19%.", "lab_check": "We found no usable measurement of what a known amount of an impurity adds to a boundary's resistance. On elemental metals' clean boundaries this method missed its lab check, as in earlier studies, since real polycrystals resisted up to several times as much. These energies haven't been compared with measurements.", "geometry": {"chosen": "At random, from the boundaries with unlike planes on the two sides that fit a small periodic cell, are turned by over 15° and lie over 10° from a symmetric one, leaving out those near Σ3 to Σ11. It stands for a general boundary, but isn't a draw from a real film's.", "lower grain": {"plane": "(3 -4 0)", "along_x": "[0 0 -1]"}, "upper grain": {"plane": "(2 -11 10)", "along_x": "[-1 -2 -2]"}, "disorientation_deg": 52.2, "that_smallest_equivalent_rotation's_axis_from_the_boundary's_normal_deg": 90, "sigma": 75, "largest_strain_of_either_grain_in_the_plane_percent": 0.0, "r²SCAN_lattice_constants_A": [3.151, 3.151, 3.151]}, "guests_per_nm2": 1.34, "segregation_energy_eV": {"r²SCAN": -2.29, "PBEsol": -2.31, "RPBE": -2.04}, "resistance": {"r²SCAN": {"specific_resistance_fOhm_m2": 0.988, "conductance_per_fOhm_m2": 0.5443, "perfect_crystal's_ballistic_conductance_per_fOhm_m2": {"lower grain": 1.19, "upper grain": 1.17}, "percent_of_channels_reflected": {"lower grain": 54.1, "upper grain": 53.4}, "percent_that_must_reflect_for_want_of_a_channel_at_the_same_wavevector_of_this_cell": {"lower grain": 6.0, "upper grain": 4.0}, "change_in_the_resistance_on_every_other_k_point_percent": 0.5}, "PBEsol": {"specific_resistance_fOhm_m2": 0.946, "conductance_per_fOhm_m2": 0.5655, "perfect_crystal's_ballistic_conductance_per_fOhm_m2": {"lower grain": 1.22, "upper grain": 1.21}, "percent_of_channels_reflected": {"lower grain": 53.8, "upper grain": 53.1}, "percent_that_must_reflect_for_want_of_a_channel_at_the_same_wavevector_of_this_cell": {"lower grain": 5.0, "upper grain": 4.0}, "change_in_the_resistance_on_every_other_k_point_percent": 0.6}, "LAK": {"specific_resistance_fOhm_m2": 1.05, "conductance_per_fOhm_m2": 0.5193, "perfect_crystal's_ballistic_conductance_per_fOhm_m2": {"lower grain": 1.15, "upper grain": 1.13}, "percent_of_channels_reflected": {"lower grain": 54.7, "upper grain": 53.9}, "percent_that_must_reflect_for_want_of_a_channel_at_the_same_wavevector_of_this_cell": {"lower grain": 6.0, "upper grain": 4.0}, "change_in_the_resistance_on_every_other_k_point_percent": 0.5}}, "its_range_across_methods_as_percent_of_their_mean": 10.0, "resistivity_that_one_such_boundary_across_a_line_every_10_nm_would_add_uOhm_cm": {"r²SCAN": 9.88, "PBEsol": 9.46, "LAK": 10.5}, "the_clean_boundary": {"r²SCAN_energy_J_m2": 2.03, "specific_resistance_fOhm_m2": {"r²SCAN": 0.945, "PBEsol": 0.906, "LAK": 0.999}}, "added_resistance": {"fOhm_m2": {"r²SCAN": 0.044, "PBEsol": 0.04, "LAK": 0.047}, "as_percent_of_the_clean": {"r²SCAN": 4.6, "PBEsol": 4.4, "LAK": 4.7}, "agreement": "Every method has the resistance rise.", "fOhm_m2_on_every_other_k_point": {"r²SCAN": 0.052, "PBEsol": 0.046, "LAK": 0.054}}, "the_boundary": {"about": "In r²SCAN, against the perfect crystal with as many atoms. An atom is disturbed if its dozen or so nearest neighbours lie, as a root mean square, over 0.27 Å from their places on either side. Those counts, the distances and the holes are of the host's atoms alone. A guest's neighbours reach to 1.25 times its shortest bond to another element, allowing for the atoms' sizes.", "guests": [{"height_over_the_boundary's_plane_A": 0.8, "neighbours_A": [["Mo", 2.12], ["Mo", 2.22], ["Mo", 2.25], ["Mo", 2.27], ["Mo", 2.32], ["Mo", 2.37], ["Mo", 2.39]], "Voronoi_volume_A3": 10.7, "Bader_charge_e": -1.51}, {"height_over_the_boundary's_plane_A": 0.8, "neighbours_A": [["Mo", 2.13], ["Mo", 2.19], ["Mo", 2.23], ["Mo", 2.25], ["Mo", 2.31], ["Mo", 2.35], ["Mo", 2.52]], "Voronoi_volume_A3": 11.2, "Bader_charge_e": -1.48}], "the_guest_in_the_bulk": {"sort": "an added atom", "neighbours_A": [["Mo", 1.95], ["Mo", 1.95], ["Mo", 2.18], ["Mo", 2.18], ["Mo", 2.18], ["Mo", 2.18]], "Voronoi_volume_A3": 9.2, "Bader_charge_e": -1.56}, "with_the_guests": {"repeat's_area_A2": 148.9, "excess_volume_A3_per_A2": 0.25, "disturbed_atoms_per_nm2": 31.6, "thickness_of_their_layer_A": 5.1, "change_in_pairs_within_3.8_A_per_nm2": {"Mo–Mo": -6.0}, "shortest_distances_A": {"Mo–Mo": {"here": 2.41, "in_the_bulk": 2.73}}, "roomiest_hole's_distance_to_its_atoms_A": {"here": 2.21, "in_the_bulk": 1.76}}, "clean": {"repeat's_area_A2": 148.9, "excess_volume_A3_per_A2": 0.23, "disturbed_atoms_per_nm2": 31.6, "thickness_of_their_layer_A": 5.2, "change_in_pairs_within_3.8_A_per_nm2": {"Mo–Mo": -7.4}, "shortest_distances_A": {"Mo–Mo": {"here": 2.39, "in_the_bulk": 2.73}}, "roomiest_hole's_distance_to_its_atoms_A": {"here": 2.23, "in_the_bulk": 1.76}}}, "structure": {"repeat_in_the_plane_A": [[9.4523, 0.0, 0.0], [-3.1508, 15.7539, 0.0]], "lower_crystal": {"fills_the_heights_below_A": -0.158, "vectors_A": [[-3.1508, 0.0, 0.0], [0.0, -15.7539, 0.0], [1.5754, -2.2055, 0.3151]], "atoms_A": [["Mo", 1.575, 7.877, 0.0]]}, "atoms_between_A": [["Mo", 4.726, 7.88, -0.006], ["Mo", -1.575, 7.877, 0.0], ["Mo", 1.575, 7.874, 0.006], ["Mo", 3.18, 5.677, 0.304], ["Mo", 6.325, 5.673, 0.308], ["Mo", 0.029, 5.672, 0.31], ["Mo", 1.614, 3.467, 0.616], ["Mo", 4.762, 3.466, 0.616], ["Mo", 7.911, 3.465, 0.621], ["Mo", 3.17, 1.252, 0.931], ["Mo", 0.013, 1.252, 0.933], ["Mo", 6.312, 1.255, 0.934], ["Mo", -1.593, 14.807, 1.265], ["Mo", 4.701, 14.808, 1.269], ["Mo", 1.552, 14.81, 1.281], ["Mo", 6.257, 12.619, 1.583], ["Mo", -0.042, 12.62, 1.587], ["Mo", 3.104, 12.616, 1.596], ["Mo", -1.62, 10.401, 1.886], ["Mo", 4.684, 10.408, 1.896], ["Mo", 1.537, 10.404, 1.902], ["Mo", 0.003, 8.18, 2.196], ["Mo", 6.286, 8.177, 2.208], ["Mo", 3.151, 8.178, 2.222], ["Mo", 7.919, 5.98, 2.527], ["Mo", 4.764, 5.986, 2.534], ["Mo", 1.616, 5.973, 2.539], ["Mo", 0.059, 3.794, 2.806], ["Mo", 3.211, 3.807, 2.809], ["Mo", 6.361, 3.811, 2.815], ["Mo", 1.62, 1.561, 3.088], ["Mo", 7.907, 1.555, 3.112], ["Mo", 4.769, 1.57, 3.113], ["Mo", 6.251, 15.106, 3.488], ["Mo", -0.043, 15.103, 3.516], ["Mo", 3.091, 15.11, 3.523], ["Mo", -1.658, 12.945, 3.789], ["Mo", 4.641, 12.965, 3.804], ["Mo", 1.489, 12.971, 3.828], ["Mo", -0.087, 10.748, 4.054], ["Mo", 6.209, 10.746, 4.064], ["Mo", 3.066, 10.727, 4.082], ["Mo", -1.606, 8.468, 4.34], ["Mo", 1.61, 8.451, 4.393], ["Mo", 4.707, 8.482, 4.409], ["Mo", 0.092, 6.23, 4.788], ["Mo", 6.391, 6.265, 4.812], ["Mo", 3.232, 6.278, 4.82], ["Mo", 1.718, 4.084, 5.031], ["Mo", 8.016, 4.106, 5.033], ["Mo", 4.867, 4.142, 5.043], ["Mo", 0.132, 1.873, 5.163], ["Mo", 3.279, 1.889, 5.179], ["Mo", 6.41, 1.89, 5.191], ["Mo", -1.738, 15.4, 5.725], ["Mo", 4.507, 15.364, 5.847], ["Mo", 1.373, 15.383, 6.035], ["Mo", 6.108, 13.313, 6.096], ["Mo", 2.903, 13.237, 6.104], ["Mo", -0.233, 13.254, 6.137], ["Mo", 1.387, 11.02, 6.197], ["Mo", 4.553, 11.105, 6.198], ["Mo", -1.765, 11.068, 6.203], ["Mo", -0.092, 8.767, 6.301], ["Mo", 6.257, 8.764, 6.453], ["Mo", 3.177, 8.794, 6.62], ["Mo", 8.209, 1.867, 7.219], ["Mo", 1.783, 6.333, 7.245], ["Mo", 3.466, 4.242, 7.248], ["Mo", 8.051, 6.549, 7.252], ["Mo", 0.278, 4.127, 7.258], ["Mo", 4.912, 6.64, 7.264], ["Mo", 1.979, 1.87, 7.268], ["Mo", 6.635, 4.304, 7.273], ["Mo", 5.131, 2.125, 7.328], ["Mo", 1.13, 8.884, 8.374], ["Mo", -1.588, 9.462, 8.417], ["Mo", 2.667, 11.114, 8.436], ["Mo", 5.227, 10.196, 8.45], ["Mo", 4.23, 13.222, 8.481], ["C", 6.656, 7.567, 8.486], ["Mo", -0.02, 11.714, 8.499], ["Mo", 6.812, 12.377, 8.505], ["C", 2.977, 7.638, 8.537], ["Mo", 1.497, 13.915, 8.591], ["Mo", -1.137, 14.687, 8.595], ["Mo", 5.701, 15.388, 8.729], ["Mo", 6.188, 0.29, 8.949], ["Mo", 3.479, 1.01, 9.218], ["Mo", 0.711, 1.891, 9.405], ["Mo", 7.562, 2.713, 9.458], ["Mo", 2.29, 4.047, 9.563], ["Mo", 4.957, 3.36, 9.578], ["Mo", -0.308, 4.896, 9.655], ["Mo", 6.513, 5.643, 9.68], ["Mo", 3.9, 6.207, 9.816], ["Mo", 1.36, 6.934, 10.093], ["Mo", -1.164, 7.704, 10.195], ["Mo", 5.688, 8.442, 10.277], ["Mo", 3.117, 9.116, 10.307], ["Mo", 0.445, 10.002, 10.574], ["Mo", 7.277, 10.716, 10.64], ["Mo", 4.647, 11.436, 10.682], ["Mo", 2.034, 12.19, 10.764], ["Mo", -0.628, 12.93, 10.809], ["Mo", 6.203, 13.659, 10.868], ["Mo", 3.571, 14.379, 10.97], ["Mo", 0.915, 15.072, 11.103], ["Mo", 1.406, 0.057, 11.242], ["Mo", 8.204, 0.789, 11.353], ["Mo", 5.58, 1.514, 11.464], ["Mo", 2.931, 2.249, 11.607], ["Mo", 0.293, 3.015, 11.72], ["Mo", 7.126, 3.746, 11.806], ["Mo", 4.508, 4.465, 11.901], ["Mo", 1.89, 5.192, 12.013], ["Mo", -0.738, 5.934, 12.13], ["Mo", 6.107, 6.666, 12.212], ["Mo", 3.518, 7.41, 12.329], ["Mo", 0.914, 8.153, 12.461], ["Mo", -1.721, 8.898, 12.571], ["Mo", 5.112, 9.636, 12.662], ["Mo", 2.526, 10.374, 12.764], ["Mo", -0.105, 11.129, 12.878], ["Mo", 6.712, 11.874, 12.962], ["Mo", 4.092, 12.596, 13.039], ["Mo", 1.455, 13.324, 13.139], ["Mo", -1.186, 14.061, 13.241], ["Mo", 5.624, 14.783, 13.342], ["Mo", 2.985, 15.509, 13.456], ["Mo", 3.506, 0.486, 13.571], ["Mo", 0.859, 1.216, 13.681], ["Mo", 7.674, 1.949, 13.787], ["Mo", 5.049, 2.686, 13.898], ["Mo", 2.425, 3.418, 14.004], ["Mo", -0.204, 4.157, 14.111], ["Mo", 6.625, 4.894, 14.22], ["Mo", 4.014, 5.628, 14.315], ["Mo", 1.404, 6.365, 14.425], ["Mo", -1.215, 7.106, 14.531], ["Mo", 5.619, 7.845, 14.645], ["Mo", 3.012, 8.581, 14.75], ["Mo", 0.39, 9.324, 14.859], ["Mo", 7.219, 10.066, 14.962], ["Mo", 4.602, 10.803, 15.059], ["Mo", 1.983, 11.538, 15.164], ["Mo", -0.647, 12.277, 15.268], ["Mo", 6.17, 13.008, 15.369], ["Mo", 3.535, 13.739, 15.47], ["Mo", 0.903, 14.467, 15.577], ["Mo", -1.735, 15.198, 15.685]], "upper_crystal": {"fills_the_heights_above_A": 15.738, "vectors_A": [[-9.4523, 0.0, 0.0], [3.1508, -15.7539, 0.0], [-2.6256, 0.7352, 0.105]], "atoms_A": [["Mo", 1.415, -0.556, 15.685]]}}, "run_times": ["search for the boundary's low forms, on the learned potentials NEP89, PET-MAD-XS and PET-MAD, 3 runs: 4,687 to 4,777 s each on 32 vCPUs (AMD EPYC).", "anneals by molecular dynamics, and relaxations with a learned potential, and not DFT (298 atoms): 357 s on one shared H100.", "r²SCAN relaxation of a form of the boundary, in our DFT code, 8 runs (296 to 298 atoms): 24 to 42 s each on one H200.", "r²SCAN single points of the grains' perfect crystals, in our DFT code, 2 runs (1 atoms): 7 to 11 s each on one H200.", "r²SCAN relaxation of the clean boundary, in our DFT code (294 atoms): 13 s on one H200.", "relaxations of the guest in the perfect crystal's holes, on the learned potential PET-MAD (145 atoms): 44 s on 32 vCPUs (AMD EPYC).", "r²SCAN relaxation of the guest in the perfect crystal, in our DFT code, 2 runs (144 to 145 atoms): 14 to 24 s each on one H200.", "r²SCAN single point of the perfect supercell, in our DFT code, 2 runs (144 atoms): 8 to 79 s each on one H200.", "r²SCAN single point of the guest in the perfect crystal, in our DFT code (145 atoms): 89 s on one H200.", "PBEsol relaxation of the bulk, in our DFT code (1 atoms): 7 s on 16 vCPUs (AMD EPYC).", "PBEsol single point of the guest in the perfect crystal, in our DFT code (145 atoms): 55 s on one H200.", "PBEsol single point of the perfect supercell, in our DFT code (144 atoms): 38 s on one H200.", "RPBE relaxation of the bulk, in our DFT code (1 atoms): 9 s on 16 vCPUs (AMD EPYC).", "RPBE single point of the guest in the perfect crystal, in our DFT code (145 atoms): 60 s on one H100.", "RPBE single point of the perfect supercell, in our DFT code (144 atoms): 38 s on one H200.", "r²SCAN single point of the bicrystal with its guests, in our DFT code (298 atoms): 154 s on one H200.", "PBEsol single point of the bicrystal with its guests, in our DFT code (298 atoms): 86 s on one H200.", "PBEsol single points of the grains' perfect crystals, in our DFT code (1 atoms): 12 s on one H200.", "RPBE single point of the bicrystal with its guests, in our DFT code (298 atoms): 96 s on one H200.", "RPBE single points of the grains' perfect crystals, in our DFT code (1 atoms): 12 s on one H200.", "r²SCAN single point of the bicrystal, in our DFT code (294 atoms): 154 s on one H200.", "PBEsol single point of the bicrystal, in our DFT code (294 atoms): 83 s on one H200.", "RPBE single point of the bicrystal, in our DFT code (294 atoms): 97 s on one H100.", "r²SCAN transmission in our DFT code, 2 runs (436 to 438 atoms): 521 to 530 s each on one H200.", "PBEsol transmission in our DFT code, 2 runs (436 to 438 atoms): 451 to 465 s each on one H200.", "LAK transmission in our DFT code, 2 runs (436 to 438 atoms): 591 to 606 s each on one H200.", "r²SCAN relaxation of the boundary with its guests taken out again, in our DFT code (294 atoms): 26 s on one H200."]}